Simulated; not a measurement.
{"formula": "CsVBr3", "space_group": "P6_3/mmc", "property": "magnetic ordering temperature, exchange couplings and magnons", "method": {"name": "r²SCAN+U+rVV10 (U = 1 eV on V) fit to collinear orders' energies, with a classical Monte Carlo", "program": "The DFT code and UppASD 6.0.2", "known_error": "On oxides and fluorides with a U it was mostly too low, and came within a quarter of the measured ordering temperature for 7 of 9 in our first test but only 1 of 11 in a second, where it gave 0.1 to 2 times the measured one, and it was far too high for a ferromagnetic iodide."}, "notes": ["These values belong to the calculated collinear order, which may well not be the real one, and another order would have others.", "The couplings are from the energies of collinear orders, with the relaxed crystal held. 10 runs were made, in cells of up to 20 atoms. The k-meshes have 18 to 36 points.", "The Curie–Weiss temperature is much rougher than an ordering temperature, and can have the wrong sign where couplings compete.", "A coupling's neighbours are the number of such pairs that an atom of its first site has, on average.", "With the same couplings, quantum spins S would have mean-field and Curie–Weiss temperatures (S + 1)/S times as large as these classical ones.", "With a U the couplings and magnons may still be too strong. Classical spins order too low, which can hide that in the temperature.", "The remaining notes are on the crystal's structure and ground state.", "In our tests on five chlorides and bromides, the gap in r²SCAN with a U was up to 1.5 eV too narrow.", "r²SCAN+U+rVV10 can choose the wrong magnetic order, or give one to a crystal that really has none."], "caution": "Some of these results are doubtful; see the notes after them.", "structure": {"cell": {"a": 7.534, "c": 6.305}, "sites": [["Cs", "2c", "1/3", "2/3", 0.25], ["V", "2a", 0, 0, 0], ["Br", "6h", 0.8374, 0.6748, 0.25]], "relaxed_in": "r²SCAN+U+rVV10 (U = 1 eV on V)", "starting_structure": "a measured one from the Crystallography Open Database"}, "values": {"neel_temperature_K": null, "mean_field_temperature_K": 374, "curie_weiss_temperature_K": -392, "model_keeps_the_order": null, "magnon_bandwidth_meV": null, "mean_spins_with_what_they_induce_μB": {"V": 3.0}, "chief_couplings": [{"pair": "V–V", "distance_Å": 3.15, "neighbours": 2, "spins": "opposed", "J_meV": -49.2}, {"pair": "V–V", "distance_Å": 6.3, "neighbours": 2, "spins": "parallel", "J_meV": -1.0}, {"pair": "V–V", "distance_Å": 7.53, "neighbours": 6, "spins": "67% opposed", "J_meV": -0.14}]}, "measured": ["The measured magnetic order is antiferromagnetic, in a 120° triangular pattern, by neutron scattering, at low temperature (quoted by Collins and Petrenko, arXiv:cond-mat/9706153, 1997).", "The measured Néel temperature is 20.4 K, by neutron scattering (quoted by Collins and Petrenko, arXiv:cond-mat/9706153, 1997).", "A real order can be non-collinear, or repeat over a longer distance than any of the few arrangements that are calculated."], "ground_state": {"method": "r²SCAN+U+rVV10", "program": "dft", "energy_above_hull_meV_per_atom": 0, "magnetic_order": "antiferromagnetic"}, "notes_on_the_results": {"notes": ["They are fitted to E = −Σ J e·e over pairs of unit vectors, so a positive J favours parallel spins. There are 3 couplings, out to 7.5 Å, which take in those of longer bonds. The fit misses the energies by 0.04 meV per spin, where those energies span 99 meV per spin.", "All of one atom's couplings add up to: V +96.5 meV. In such a sum each counts as positive where it favours this order. In the model, parallel spins lie 99 meV per spin above this order, with the structure held.", "Cooled in UppASD, the model ends in a spiral or canted state, 0.06 meV per spin below this order. That gain is 0.1% of the cooled state's energy. In that state the V–V pairs at 7.53 Å that are parallel in this order have a mean cosine of −0.50, and the V–V pairs at 7.53 Å that are opposed in this order have a mean cosine of −0.50. The gain is under twice what the fit misses its own energies by, so it doesn't show which state is really lower.", "In a classical Monte Carlo (UppASD) the cooled state orders at 27 K, against 374 K in mean field. Since that state isn't the collinear order that was calculated, only the mean-field figure, which is nearly the same for both, is given as a value. Its couplings of over a twentieth of the strongest join the spins only into chains. The Monte Carlo's figure then rests on what little holds the order together, and on the shape of the sample that was simulated, so it isn't given as a value. Whether and where the real crystal orders would also depend on quantum fluctuations and on the anisotropy, which is left out."]}, "run_times": {"this_property": ["r²SCAN+U+rVV10 single point, 8 runs (spin-polarised): from 11 s (10 atoms, 36 k-points) to 29 s (20 atoms, 18 k-points) on 4 vCPUs (AMD EPYC), summing to 2.8 min.", "r²SCAN+U+rVV10 single point, 2 runs (20 atoms, 3×3×3 k-mesh, spin-polarised): 10 to 16 s each on 16 vCPUs (AMD EPYC).", "UppASD, classical Heisenberg Monte Carlo temperature scan with the model's ground state and spin waves (4 spins and 20 couplings per cell, supercells of some thousands of spins): 36 s on 16 vCPUs (AMD EPYC).", "Together these used 28 vCPU-minutes."]}}